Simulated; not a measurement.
{"formula": "Ba4SrInAl5", "space_group": "P-6m2", "property": "optical response and colour of a metal", "method": {"name": "r²SCAN", "program": "dft", "known_error": "In our tests on 21 metals, its reflectance near 633 nm missed the measured one by 4 percentage points in the median, but by 19 to 28 in copper, TiN and AuAl₂, and in an earlier test by 38 in VN."}, "notes": ["The spectrum is that of independent particles, without local fields or spin–orbit coupling. The free electrons' damping isn't calculated, but taken as 0.1 eV. The transitions between bands are smeared by 0.1 eV, and their lifetimes, which would smooth peaks and dips, are left out.", "A reflectance is a flat surface's at normal incidence, and the colour is that of its mirror reflection in daylight. They and ε are means over polarisations. The film is free-standing and has that mean ε, and the sunlight is AM1.5G. The sphere is far smaller than the wavelength, and a value for a range is a mean over photon energy. The dip is the lowest clear local minimum from 390 to 750 nm, and its place is only rough.", "The lowest plasmon is taken as the first energy at which ε₁ rises through zero with an ε₂ under 2, or under 5 if that zero is sharp. The strongest peak of energy loss can lie far higher. Over 8 eV ε₁ often grazes zero, so the plasmon can be many eV wide, and another zero could have counted. Its energy hasn't been tested against measurement."], "values": {"unscreened_plasma_energy_of_free_electrons_eV": 2.4, "polarisation_of_plasmon_and_onset": "none, as they are those of the mean ε", "lowest_plasmon_eV": 10.05, "interband_onset_eV": null, "reflectance_percent": {"450 nm": 46, "550 nm": 49, "633 nm": 51, "650 nm": 51}, "permittivity_at_633_nm": {"ε1": -0.4, "ε2": 17}, "dip_in_reflectance": {"wavelength_nm": 490, "reflectance_percent": 45}, "interband_ε2": {"0.5 eV": 37, "0.75 eV": 33, "1 eV": 32, "1.25 eV": 22, "1.5 eV": 15, "2 eV": 16, "3 eV": 14, "5 eV": 4.1}, "plasmonic_quality_−ε1/ε2_at_633_nm": 0.02, "colour_CIELAB": {"L*": 75, "a*": 2, "b*": 2, "C*": 3}, "sunlight_absorbed_by_an_opaque_piece_percent": 47, "daylight_through_a_10_nm_film_percent": 31, "width_of_hyperbolic_range_eV": 0.0, "absorption_of_a_small_sphere_in_water_um2_per_um3": {"400 to 700 nm": 18, "700 to 1350 nm": 7.0}, "mean_interband_ε2_from_800_to_2500_nm": 27}, "structure": {"cell": {"a": 6.08, "c": 11.084}, "sites": [["Ba", "2g", 0, 0, 0.3279], ["Ba", "2h", "1/3", "2/3", 0.1999], ["Sr", "1e", "2/3", "1/3", 0], ["In", "1a", 0, 0, 0], ["Al", "2i", "2/3", "1/3", 0.3244], ["Al", "3k", 0.4873, 0.5127, 0.5]], "relaxed_in": "r²SCAN", "starting_structure": "a calculated one from the Open Quantum Materials Database"}, "ground_state": {"method": "r²SCAN", "program": "dft", "energy_above_hull_meV_per_atom": 0, "magnetic_order": "none"}, "notes_on_the_results": {"notes": ["The mean ε₁ first rises through zero at 0.58 eV, but with an ε₂ of 35 that is too damped to count as a plasmon. The lowest zero that is sharp, or has little loss, is the plasmon at 10.05 eV.", "The mean ε₂ of the transitions between bands is already over 1 at 0.3 eV, the lowest energy that is looked at, so no onset is given. A clear window, in which it stays under 1 just above the plasmon, is looked for only where the plasmon lies under 5 eV.", "At 633 nm, by axis, ε is −1.9 + 20i across c and 2.7 + 12i along c. Depending on the polarisation, it reflects 55% across c and 42% along c, a contrast of 13 points.", "Between 0.5 and 5 eV, a small sphere of it in water absorbs with its most prominent peak at 1.49 eV, where its cross-section for each volume is 11 μm² per μm³ and ε is −1.9 + 9.7i for the polarisation that absorbs most. By 5 eV that cross-section has risen further, to 128. The sphere's plasmon needs ε₁ near −3.5 and a small ε₂.", "From 1.88 eV to 2.50 eV, ε₁ is negative for one polarisation and positive for another, and that is the widest of several such stretches. But to count as hyperbolic it has to be larger in size than ε₂ in both, and no such range is 0.05 eV wide. Within that stretch it comes nearest at 2.31 eV, where ε is −2.4 + 14i across c and 2.2 + 13i along c."]}, "run_times": {"this_property": ["r²SCAN single point with independent-particle optics (11 atoms, 196 k-points, 120 empty bands, k·p interpolation between the k-points): 39 min on 4 vCPUs (AMD EPYC)."]}}